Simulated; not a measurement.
{"formula": "W2SeS3", "space_group": "Pm", "property": "Seebeck coefficient against doping and temperature", "of": {"carriers": "electrons"}, "method": {"name": "Boltzmann equation at a constant relaxation time, on r²SCAN's bands with spin–orbit coupling and without rVV10", "program": "The DFT code and BoltzTraP2 26.3.1"}, "notes": ["BoltzTraP2 interpolated the bands from 544 k-points that symmetry leaves distinct, and misses further points near the edges by about 1 meV.", "Each mass is that of one parabolic band with as many electrons and the same conductivity or Seebeck coefficient. Those are of the electrons alone, and count the undoped crystal's own among them.", "The values without an axis are for grains of all orientations side by side. In so low a symmetry the axes are the conductivity's principal ones, which are found anew at each doping and temperature.", "While one sign of carrier conducts, the coefficient depends on how the relaxation time changes with energy, and not on its length. The second set of values has scattering in proportion to the density of states, which in doped crystals missed measurements by more, nearly always falling short, and sometimes had the wrong sign.", "Doping only moves the Fermi level in the static crystal's bands, which is crude at 10²¹ per cm³. Phonon drag and polarons are left out, and whether the crystal can be so doped or so heated isn't calculated.", "The remaining notes are on the crystal's structure and ground state.", "The gap in r²SCAN+rVV10 is typically 20 to 30% too narrow, by our tests.", "With spin–orbit coupling a gap in r²SCAN+rVV10 is usually too narrow, so it needn't be nearer the real one than the gap without."], "caution": "Some of these results are doubtful; see the notes after them.", "values": {"net_doping_per_cm3": [1e+18, 1e+19, 1e+20, 1e+21], "seebeck_coefficient_microvolt_per_K": {"300 K": [-506, -312, -141, -69], "600 K": [-629, -432, -247, -121], "900 K": [-658, -513, -322, -162]}, "seebeck_coefficient_with_scattering_by_density_of_states_microvolt_per_K": {"300 K": [-418, -231, -86, -12], "600 K": [-532, -336, -154, -35], "900 K": [-475, -403, -213, -67]}, "seebeck_coefficient_by_axis_microvolt_per_K": {"best conducting": {"300 K": [-509, -315, -145, -73], "600 K": [-639, -442, -257, -126], "900 K": [-669, -522, -330, -165]}, "second": {"300 K": [-507, -313, -144, -74], "600 K": [-638, -441, -257, -126], "900 K": [-668, -522, -330, -166]}, "third": {"300 K": [-503, -308, -132, -53], "600 K": [-607, -410, -223, -105], "900 K": [-627, -488, -298, -149]}}, "conductivity_over_relaxation_time_1e18_per_ohm_m_s": {"300 K": [0.048, 0.48, 4.6, 38], "600 K": [0.043, 0.43, 4.2, 36], "900 K": [0.041, 0.38, 3.8, 33]}, "conductivity_over_relaxation_time_by_axis_1e18_per_ohm_m_s": {"best conducting": {"300 K": [0.049, 0.49, 4.8, 45], "600 K": [0.046, 0.46, 4.6, 43], "900 K": [0.046, 0.43, 4.3, 40]}, "second": {"300 K": [0.049, 0.49, 4.7, 44], "600 K": [0.045, 0.45, 4.5, 42], "900 K": [0.045, 0.42, 4.2, 39]}, "third": {"300 K": [0.047, 0.46, 4.4, 24], "600 K": [0.038, 0.38, 3.5, 24], "900 K": [0.032, 0.3, 2.8, 22]}}, "undoped_seebeck_coefficient_microvolt_per_K": {"600 K": -102, "900 K": -63}, "undoped_seebeck_coefficient_with_scattering_by_density_of_states_microvolt_per_K": {"600 K": 316, "900 K": 310}, "undoped_seebeck_coefficient_by_axis_microvolt_per_K": {"best conducting": {"600 K": -115, "900 K": -89}, "second": {"600 K": -105, "900 K": -81}, "third": {"600 K": -81, "900 K": -5}}, "undoped_conductivity_over_relaxation_time_1e18_per_ohm_m_s": {"600 K": 0.00027, "900 K": 0.014}, "undoped_conductivity_over_relaxation_time_by_axis_1e18_per_ohm_m_s": {"best conducting": {"600 K": 0.00029, "900 K": 0.016}, "second": {"600 K": 0.00029, "900 K": 0.016}, "third": {"600 K": 0.00024, "900 K": 0.012}}, "undoped_carriers_of_each_sign_per_cm3": {"600 K": 3300000000000000.0, "900 K": 1.9e+17}, "fermi_level_above_the_conduction_band_bottom_eV": {"300 K": [-0.08, -0.01, 0.07, 0.24], "600 K": [-0.23, -0.11, 0.03, 0.22], "900 K": [-0.41, -0.23, -0.05, 0.18]}, "conductivity_mass_in_electron_masses": {"300 K": [0.58, 0.59, 0.61, 0.75], "600 K": [0.65, 0.65, 0.67, 0.78], "900 K": [0.74, 0.74, 0.75, 0.84]}, "seebeck_mass_in_electron_masses": {"300 K": [1.1, 1.1, 1.2, 2.4], "600 K": [1.4, 1.4, 1.5, 2.3], "900 K": [1.8, 1.8, 1.9, 2.3]}, "highest_power_factor_over_relaxation_time_1e10_W_per_m_K2_s": {"300 K": 18, "600 K": 53, "900 K": 87}, "doping_at_that_power_factor_per_cm3": {"300 K": 1e+21, "600 K": 1e+21, "900 K": 1e+21}, "seebeck_coefficient_at_that_power_factor_microvolt_per_K": {"300 K": -69, "600 K": -121, "900 K": -162}, "with_a_coefficient_of_at_least_100_microvolt_per_K": {"highest_power_factor_over_relaxation_time_1e10_W_per_m_K2_s": {"300 K": 9.5}, "doping_at_that_power_factor_per_cm3": {"300 K": 2e+20}, "seebeck_coefficient_at_that_power_factor_microvolt_per_K": {"300 K": -100}}, "gap_of_these_bands_eV": 1.01}, "structure": {"cell": {"a": 5.544, "b": 3.204, "c": 7.343, "beta": 120.31}, "sites": [["W", "1a", 0, 0, 0], ["W", "1b", 0.4943, 0.5, 0.9994], ["Se", "1a", 0.8442, 0, 0.2696], ["S", "1a", 0.5032, 0, 0.758], ["S", "1b", -0.0016, 0.5, 0.7539], ["S", "1b", 0.3274, 0.5, 0.2443]], "relaxed_in": "r²SCAN+rVV10", "starting_structure": "a calculated one from the Open Quantum Materials Database"}, "ground_state": {"method": "r²SCAN+rVV10", "program": "dft", "energy_above_hull_meV_per_atom": 3, "magnetic_order": "none"}, "notes_on_the_results": {"notes": ["The undoped crystal's own electrons and holes change the coefficient by 10 μV/K or more up to 10¹⁸ per cm³ at 900 K, and the second set's often at heavier doping and lower temperature too. Those values hang on the gap, and on giving electrons and holes the same relaxation time. r²SCAN usually makes a gap too narrow. HSE06 gives these bands a gap of 1.39 eV.", "The bands have a gap of 1.01 eV, against a gap of 1.14 eV without spin–orbit coupling.", "Within 0.3 eV of their bottom, the conduction bands have minima at a point near k = (0, 0.37, 0) (2 valleys, with one spin), at a point near k = (0.45, 0.18, −0.63) (4 valleys, with one spin, 0.02 eV higher), at a point near k = (0, 0.34, 0) (2 valleys, with one spin, 0.16 eV higher), at a point near k = (0.52, 0.17, −0.35) (4 valleys, with one spin, 0.21 eV higher) and further off at other points. Here k is in the reciprocal axes of the conventional cell. Valleys with a barrier of under 15 meV between them count as one. Where the coupling parts the spins, a valley that is named for a point may lie beside it.", "The undoped values hang on the gap, and the coefficient above all on the assumption that electrons and holes have the same relaxation time. At 600 and 900 K the two sets disagree even in its sign, so the bands alone don't settle it. At 600 K they hold only for a perfect crystal, since a real one's defects can outnumber so few carriers. At 300 K the gap is too wide for the sums to give them.", "The highest power factor is sought among the dopings of 10¹⁷ to 10²¹ per cm³ that give the coefficient the carriers' own sign, and leave the Fermi level within 0.5 eV of the gap. At 300, 600 and 900 K it is still rising at one of those limits. At 300 K its coefficient is under 100 μV/K in size, so the carriers' own conduction of heat would leave a poor thermoelectric.", "The remaining notes are on the crystal's structure and ground state.", "The crystal's relaxation moved far from the starting structure."], "on_the_method": {"known_error": "In our only tests with gaps over 1 eV in r²SCAN, on three oxides and TiCoSb, whose gaps reach 2.2 eV, it fell short of all 14 measured coefficients, typically by a third."}}, "run_times": {"this_property": ["r²SCAN single point, 2 runs (6 atoms): 7 s (72 k-points) and 13 s (320 k-points) on 4 vCPUs (AMD EPYC).", "r²SCAN single point with band energies, 2 runs (6 atoms, 72 k-points): 9 s (bands at 40 k-points) and 18 s (bands at 165 k-points) on 4 vCPUs (AMD EPYC).", "r²SCAN+SOC single point with band energies, 3 runs (6 atoms, 72 k-points): from 15 s (bands at 95 k-points) to 30 s (bands at 303 k-points) on 16 vCPUs (AMD EPYC), summing to 60 s.", "BoltzTraP2, band interpolation and Boltzmann transport (6 atoms, 12 bands, 544 irreducible k-points): 9 s on 4 vCPUs (AMD EPYC).", "BoltzTraP2, band interpolation and search for valleys (6 atoms, 12 bands, 544 irreducible k-points): 5 s on 4 vCPUs (AMD EPYC).", "Together these used 20 vCPU-minutes."]}}